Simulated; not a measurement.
{"formula": "CdZnSe2", "space_group": "I-42d", "property": "point defect", "of": {"defect": "Se vacancy"}, "method": {"name": "DD-RSH-CAM supercell at one k-point, with the atoms held where r²SCAN+rVV10 left them after a search in PBEsol, and corrected for its size", "program": "VASP 6.6.1, with our DFT code for the band gap and the permittivities, and pydefect 0.10.1 for the correction", "known_error": "Seven anion vacancies' levels were 0.2 eV from measured ones on average."}, "notes": ["Charges from +2 to 0 were calculated, in a supercell of 48 atoms whose images lie 11.0 Å apart. There, at one mean-value k-point, away from Γ, VASP relaxed seven defect structures with PBEsol, and then, with r²SCAN+rVV10, the best at each charge that the defect held. A relaxation stops, often at its first step in the second functional, once it is predicted to gain under 4 meV more in the first or 8 meV in the second, and that gain is counted. One that runs out of steps may have up to 50 meV left. The size correction (after Kumagai and Oba) uses a static permittivity of 9.7.", "The remaining notes are on the crystal's structure and ground state.", "The gap in r²SCAN+rVV10 is typically 20 to 30% too narrow, by our tests."], "caution": "Some of these results are doubtful; see the notes after them.", "structure": {"cell": {"a": 5.895, "c": 11.604}, "sites": [["Cd", "4a", 0, 0, 0], ["Zn", "4b", 0, 0, 0.5], ["Se", "8d", 0.278, 0.25, 0.125]], "relaxed_in": "r²SCAN+rVV10", "starting_structure": "a calculated one from the Alexandria database"}, "values": {"host_band_gap_eV": 2.46, "stable_charges": [2, 0], "further_charges_may_be_stable": true, "transition_levels": [{"charges": "+2/0", "above_valence_band_eV": 1.42, "below_conduction_band_eV": 1.04}]}, "ground_state": {"method": "r²SCAN+rVV10", "program": "our DFT code", "energy_above_hull_meV_per_atom": 4, "magnetic_order": "none"}, "notes_on_the_results": {"notes": ["VASP then ran DD-RSH-CAM on three of the defect's structures and on the perfect cell, with the atoms held. Those are the states that were stable in r²SCAN or might become so, and the hybrid hasn't tested any other charge. The valence-band top is the perfect cell's highest level, moved by r²SCAN's step from its k-point to the true top, and the gap of 2.5 eV is DD-RSH-CAM's by our DFT code. DD-RSH-CAM's share of exact exchange falls from 100% at short range to 15% at long range, which is the inverse of the crystal's electronic permittivity, and is half way between at 0.4 Å.", "As the Fermi level rises through the gap, the defect's charge goes from +2 to 0. (+2/0) lies 1.42 eV above the valence-band top and 1.04 eV below the conduction-band bottom. It takes more than one electron at once (negative U), and there the charge +1 lies 0.35 eV higher. No negative state was found to be stable in the gap.", "Counting from the valence-band top, the study from r²SCAN+rVV10's energies, in HSE06's gap of 1.9 eV, has (+2/0) at 0.92 eV. That puts (+2/0) 0.98 eV below HSE06's conduction-band bottom.", "At a charge of +2, its 2 nearest Zn (at first 2.45 Å away) move about 0.6 Å outwards, and its 2 nearest Cd (at first 2.64 Å away) move about 0.55 Å outwards. At a charge of 0, its 2 nearest Zn (at first 2.45 Å away) move about 0.4 Å outwards, and its 2 nearest Cd (at first 2.64 Å away) move about 0.75 Å inwards.", "No run was made at a negative charge, since the search stops where PBEsol shows no level of the defect's own for more electrons, so such a state isn't ruled out."]}, "run_times": {"this_property": ["Our DFT code, r²SCAN DFPT permittivity and Born charges with their ground state (8 atoms, 147 k-points, further k-points of its own for the field's response): 32 s on 16 vCPUs (AMD EPYC).", "Our DFT code, RPA@r²SCAN dielectric matrix at one q-point with its ground state (8 atoms, 4 k-points, 841 empty bands, 150 eV screening cutoff): 23 s on 16 vCPUs (AMD EPYC).", "Our DFT code, DD-RSH-CAM single point (8 atoms, 75 k-points): 61 s on 16 vCPUs (AMD EPYC).", "Our DFT code, r²SCAN single point, 2 runs (8 atoms): 6 s (75 k-points) and 8 s (200 k-points) on 4 vCPUs (AMD EPYC).", "Our DFT code, r²SCAN single point with band energies, 3 runs (8 atoms): from 6 s (75 k-points, bands at 3 k-points) to 10 s (5×5×5 k-mesh, bands at 4 k-points) on 4 vCPUs (AMD EPYC), summing to 26 s.", "Our DFT code, HSE06 single point (8 atoms, 75 k-points): 26 s on 16 vCPUs (AMD EPYC).", "Our DFT code, r²SCAN DFPT Γ-point phonons, permittivity and Born charges with their ground state (8 atoms, 147 k-points, further k-points of its own for the field's response): 54 s on 16 vCPUs (AMD EPYC).", "pydefect, finite-size charge corrections, 8 runs: 2 to 3 s each on 4 vCPUs, summing to 17 s.", "Its runs, timed or not, include those on the perfect crystal, and the semilocal search for the defect's structures."]}}